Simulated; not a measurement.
{"formula": "VCl2", "space_group": "P-3m1", "property": "relaxed structure and ground state", "method": {"name": "revPBE+D3", "program": "dft", "in_general": "The crystal is relaxed with density functional theory in a plane-wave PAW code, using revPBE+D3, with spin. That is revPBE, a GGA functional, with the D3(BJ) correction for dispersion forces. DFT starts from a learned potential's guess (PET-MAD or PET-OMat) where that lies near the starting structure, and from the starting structure too where the guess goes far. A few collinear magnetic orders are tried wherever a moment survives, and the relaxation keeps the starting symmetry unless such an order lowers it. All this is at 0 K, for perfectly ordered crystals, without zero-point energy, spin–orbit coupling or a Hubbard U."}, "caution": "Some of these results are doubtful; see the notes after them.", "values": {"volume_Å3_per_atom": 19.75, "density_g_per_cm3": 3.41, "formation_energy_eV_per_atom": -1.214, "band_gap_eV": 1.55, "least_direct_gap_eV": 1.58, "magnetic_order": "antiferromagnetic", "net_spin_moment_μB_per_formula_unit": 0.0, "largest_atomic_spin_moment_μB": 2.27}, "structure": {"cell": {"a": 3.456, "c": 5.729}, "sites": [["V", "1a", 0, 0, 0], ["Cl", "2d", "1/3", "2/3", 0.2485]], "relaxed_in": "revPBE+D3", "starting_structure": "a calculated one from the Materials Project", "before_relaxation": {"space_group": "P-3m1", "cell": {"a": 3.639, "c": 6.091}, "sites": [["V", "1a", 0, 0, 0], ["Cl", "2d", "1/3", "2/3", 0.2217]]}}, "measured": ["Measured at an unlisted temperature: a = 3.600 Å and c = 5.830 Å (Acta Chemica Scandinavica 13, 2146, 1959; COD 1528165). The relaxed volume is 9.4% smaller. Only the cell is compared, since that entry's coordinates are uncertain."], "notes_on_the_results": {"notes": ["Relaxed VCl₂: space group P-3m1, 3 atoms in the primitive cell, 19.75 Å³ per atom, 3.41 g/cm³", "Neighbours: V has 6 Cl at 2.45 Å [VCl₆ octahedron]. Cl has 3 V at 2.45 Å. The shortest V–V distance is 3.46 Å.", "The strongest bonds, judged by their lengths, form layers, and the shortest contact between those is Cl–Cl at 3.50 Å.", "Formation energy: −1.214 eV per atom, from bcc V (space group Im-3m) and Cl₂ molecules.", "Magnetism: antiferromagnetic, with no net moment. Spins are opposed in 2/3 of the V–V pairs at 3.46 Å. The moments within atomic spheres, whose radii are about 0.4 of each atom's shortest bond and so grow with it, are V ±2.27 μB.", "This is the lowest state found from 14 collinear starts. On one structure close to the final one, rougher runs with fewer k-points give the states these energies in meV per V, by the share of V–V pairs that are opposed: this order (2/3 at 3.46 Å, all at 5.73 Å and 1/3 at 5.99 Å), −158; 2/3 at 3.46 Å, all at 5.73 Å and 2/3 at 5.99 Å, −154; 2/3 at 3.46 Å, none at 5.73 Å and 2/3 at 5.99 Å, −153; parallel, 0. With each relaxed and with the full k-points, this state lies 120 meV per V below parallel spins. The list leaves out further states, from +0.7 up.", "By our own fit to the orders' energies, the V–V pairs at 3.46 Å favour opposed spins, yet this order has 1/3 of them parallel. So a non-collinear order, which this search leaves out, is likely to be lower on the undistorted crystal, although this order's distortion can make up for that.", "This order strains the crystal by up to 1.5% and shifts atoms by up to 0.09 Å, which is averaged out in the structure above. Before that averaging, V has 6 Cl (2 at 2.44, 2 at 2.45 and 2 at 2.47 Å).", "Band gap (revPBE+D3): 1.55 eV, indirect. The least direct gap is 1.58 eV. That is in the zone of the magnetic cell, which is 4 times as large as the crystal's primitive cell and folds its bands."]}, "run_times": {"this_calculation": ["revPBE+D3 single point, 20 runs: from 4 s (3 atoms, 196 k-points, spin-polarised) to 17 s (12 atoms, 48 k-points, spin-polarised, light settings) on 4 vCPUs (Intel Xeon), summing to 2.1 min.", "revPBE+D3 relaxation, 6 runs (spin-polarised): from 5 s (3 atoms, 196 k-points, 2 steps) to 31 s (12 atoms, 32 k-points, 8 steps) on 4 vCPUs (Intel Xeon), summing to 82 s.", "revPBE+D3 relaxation, 2 runs (spin-polarised, 2 steps): 6 s (6 atoms, 576 k-points) and 14 s (12 atoms, 288 k-points) on 16 vCPUs.", "revPBE+D3 single point with band energies, 3 runs (12 atoms, 288 k-points, spin-polarised): from 11 s (bands at 37 k-points) to 15 s (bands at 55 k-points) on 16 vCPUs, summing to 40 s.", "s-dftd3, D3 dispersion energies at several volumes (3 atoms): 1 s on 4 vCPUs (AMD EPYC).", "Together these used 30 vCPU-minutes."]}}